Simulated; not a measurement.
{"formula": "La2Zn3Sn3", "space_group": "Pmmm", "property": "band gap", "method": {"name": "HSE06, without phonons or spin–orbit coupling", "program": "dft", "known_error": "In our tests HSE06 closed several narrow gaps, of up to 0.3 eV, and an optical one of 0.75 eV. A zero can also be false where the real crystal has a lower symmetry."}, "caution": "The crystal's structure or ground state is in some doubt; see the notes after the results.", "structure": {"cell": {"a": 4.558, "b": 4.608, "c": 9.369}, "sites": [["La", "2q", 0, 0, 0.2501], ["Zn", "1e", 0, 0.5, 0], ["Zn", "2t", 0.5, 0.5, 0.2042], ["Sn", "1b", 0.5, 0, 0], ["Sn", "1d", 0.5, 0, 0.5], ["Sn", "1g", 0, 0.5, 0.5]], "relaxed_in": "r²SCAN", "starting_structure": "a guess, made by putting other elements into a known structure and scaling its cell"}, "values": {"band_gap_eV": 0.0, "band_gap_with_spin_orbit_eV": null}, "ground_state": {"method": "r²SCAN", "program": "dft", "energy_above_hull_meV_per_atom": 183, "band_gap_eV": 0.0, "band_gap_with_spin_orbit_eV": 0.0, "magnetic_order": "none"}, "notes_on_the_results": {"notes": ["HSE06 with spin–orbit coupling wasn't run, since so plain a metal would have no gap with it either.", "The remaining notes are on the crystal's structure and ground state.", "The crystal's relaxation moved far from the starting structure."]}, "run_times": {"this_property": ["HSE06 single point with band energies (8 atoms, 72 k-points, bands at 10 k-points): 21 s on 16 vCPUs (AMD EPYC)."]}}